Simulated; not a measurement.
{"formula": "Y4CoIr", "space_group": "C2/c", "property": "plasma frequency and Fermi velocity", "method": {"name": "r²SCAN", "program": "The DFT code and BoltzTraP2 26.3.1", "known_error": "In our tests on 28 metals, its plasma frequencies missed the measured ones by 13% in the median and were mostly too high, most of all in the magnets Fe and FeSn, at 1.7 and 2.6 times the measured."}, "notes": ["BoltzTraP2 interpolated the bands from 4514 irreducible k-points. The sums over the Fermi surface are at 300 K, without spin–orbit coupling. The plasma frequency is Drude's, unscreened. All electrons are taken to have one mean free path λ, which isn't calculated. Correlations that make electrons heavier are left out.", "These are the figures of the magnetic order that is given, and can change much with that order.", "The remaining notes are on the crystal's structure and ground state.", "r²SCAN puts the magnetic metals Cr, Fe and Co too low in energy beside many of their compounds, so one that has been made can seem unstable, most of all where that element is among its competing phases.", "r²SCAN can give a metal moments that are too large, or that the real one lacks, and can choose the wrong order."], "values": {"plasma_frequency_eV": 1.87, "rms_fermi_velocity_1e5_m_per_s": 2.49, "resistivity_times_mean_free_path_1e-16_ohm_m2": 38.6, "lowest_plasma_frequency_eV": 1.47, "highest_plasma_frequency_eV": 2.18, "resistivity_times_mean_free_path_along_best_axis_1e-16_ohm_m2": 30.0, "resistivity_times_mean_free_path_along_worst_axis_1e-16_ohm_m2": 58.6, "spin_polarisation_of_current_percent": -38}, "structure": {"cell": {"a": 8.941, "b": 12.867, "c": 6.316, "beta": 124.69}, "sites": [["Y", "8f", 0.1294, 0.1769, 0.0977], ["Y", "8f", 0.1987, 0.4395, 0.2623], ["Co", "4e", 0, 1.0009, 0.25], ["Ir", "4e", 0, 0.6368, 0.25]], "relaxed_in": "r²SCAN", "starting_structure": "a calculated one from the Alexandria database"}, "ground_state": {"method": "r²SCAN", "program": "dft", "energy_above_hull_meV_per_atom": 63, "magnetic_order": "ferrimagnetic"}, "notes_on_the_results": {"notes": ["The plasma frequency is 2.18 eV at 2° from the normal to the bc plane, 1.89 at 2° from c and 1.47 along b, with a root mean square of 1.87.", "The resistivity times λ is 30.0 × 10⁻¹⁶ Ω m² at 6° from the normal to the bc plane, 36.8 at 6° from c and 58.6 along b, with a harmonic mean of 38.6.", "The mean plasma frequency is 1.04 eV for the majority spin and 1.56 eV for the minority spin, which add in squares. In these sums the two spins have 0.23 and 0.30 states per eV and atom, with root-mean-square velocities of 2.10 and 2.75 × 10⁵ m/s. With one relaxation time, the current's spin polarisation is 38%, in favour of the minority spin."]}, "run_times": {"this_property": ["r²SCAN single point with band energies, 18 runs (12 atoms, 320 k-points, spin-polarised): from 50 s (bands at 537 k-points) to 2.5 min (bands at 564 k-points) on 16 vCPUs, summing to 26 min.", "BoltzTraP2, band interpolation and Boltzmann transport, 4 runs (12 atoms, 16 bands): from 4 s (77 irreducible k-points) to 15 s (1,611 irreducible k-points) on 4 vCPUs (AMD EPYC), summing to 29 s.", "BoltzTraP2, band interpolation and Boltzmann transport (12 atoms, 16 bands, 4,514 irreducible k-points): 46 s on 32 vCPUs (AMD EPYC).", "Together these used 7.4 vCPU-hours."]}}